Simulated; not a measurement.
{"material": "amorphous Si₀.₇Zr₀.₃O₂ on Ge", "family": "amorphous insulators on silicon, germanium and other cubic channels", "design": {"channel": "Ge", "host": "Si", "guest": "Zr", "share": 0.3, "nitrogen": 0}, "what": "one periodic stack of amorphous Si₀.₇Zr₀.₃O₂ and Ge(001), with two interfaces", "formula": "Zr13Ge88O104Si31", "method": "A stack is periodic, with two abrupt interfaces on Ge(001), and has no native oxide, interlayer, hydrogen or fixed charge. The insulator has just enough extra anions to take the electrons of the faces' cut bonds. The insulator was melted and quenched between the faces by the learned potential PET-MAD, with every mass set to 25 u, under restraints that keep the channel whole, its back bonds free of anions, the anions apart and the film unpolarised. Then r²SCAN relaxed it for up to about eight steps at one k-point, with the channel's inner planes held, and lined up the two sides by the potentials at their atoms. The insulator's edges are medians over 6 cells of the glass alone, which PET-MAD quenched and r²SCAN relaxed. They are from PBE0 with 1/ε∞ of exact exchange, in one snapshot of PET-MAD's zero-point and 300 K vibrations. The channel's edges are HSE06's at r²SCAN's lattice, with the valence edge raised as spin–orbit coupling raises r²SCAN's. The code is our DFT code, but for the channel's lattice and spin–orbit shift and the glass's ε∞, which are VASP's.", "check_against_measurements": {"summary": "This method failed its check, against internal photoemission from one group on 12 channels and photoemission from seven groups on silicon. Between channels, a change in the insulator's conduction edge over the channel's valence edge was 0.68 eV off (root mean square), where 0.5 was allowed and predicting no change gives 0.70. A change of insulator was 0.69 eV off for electrons, against 0.64, and 0.87 for holes, against 0.92. Without silica, both were about twice as far off as predicting no change. Against internal photoemission, the conduction edges of insulators other than silica lay 0.5 eV too low on silicon, on average, and 0.5 eV too high on germanium. Barriers for holes were 0.7 eV too high on average, and Al₂O₃'s and HfO₂'s on silicon 0.9 to 2.3 eV too high. Nine of the alloy channels weren't compared, SiGe among them. The channel's gap, which the barrier for electrons subtracts, is unchecked, as are the density, the permittivity and the bonds.", "properties": {}}, "caveats": ["The potential feels no long-range field, and it sets where the ions near the interface end up, and so the interface's dipole. Melting eight pairs again in r²SCAN moved their mean barriers by up to 0.7 eV, and the standard errors leave that out.", "A stack has a gap if r²SCAN gives it over 0.3 eV at its one k-point. The others are averaged in, and the mean is unsound if they are the majority.", "By our own rule, a cell is partly crystallised if its cations' strongest Bragg peak is over half a perfect crystal's. Glassy ones have 0.15 to 0.4 of it, and some lie between.", "The hybrid's gaps of these glasses can miss those of real films by about 2 eV either way. Silica's is 9.9 eV against a measured 8.9 (Afanas'ev and Stesmans, 2000)."], "this_stack": {"electron_barrier_ev": 3.95, "hole_barrier_ev": 3.623, "r2scan_gap_at_one_k_point_ev": 0.444}, "mean_of_all_stacks": {"electron_barrier_ev": 3.695, "hole_barrier_ev": 3.878, "percent_with_a_gap": 90.0}, "partly_crystallised": false, "strongest_bragg_peak_of_the_cations": 0.192, "mean_atom_of_the_channel_faces": {"bonds_to_insulator_anions": 1.938, "bonds_to_insulator_cations": 0.0, "bonds_along_the_face": 0.0, "share_with_under_four_bonds": 0.125}, "largest_force_left_ev_angstrom": 0.242, "quench_ps": 13.8, "structure_from_learned_potential": {"lattice_angstrom": [[11.361, 0.0, 0.0], [0.0, 11.361, 0.0], [0.0, 0.0, 34.061]], "sites_fractional": [["Ge", 0.0313, 0.026, 0.4143], ["Ge", 0.2527, 0.2208, 0.414], ["Ge", 0.0222, 0.5156, 0.4313], ["Ge", 0.2324, 0.7398, 0.4161], ["Ge", 0.5337, 0.0091, 0.4142], ["Ge", 0.7527, 0.2281, 0.4096], ["Ge", 0.5284, 0.5134, 0.4178], ["Ge", 0.7354, 0.7214, 0.4113], ["Ge", 0.132, 0.3804, 0.3809], ["Ge", 0.3827, 0.1088, 0.3727], ["Ge", 0.1253, 0.8739, 0.3734], ["Ge", 0.3785, 0.6227, 0.3781], ["Ge", 0.6336, 0.3762, 0.3744], ["Ge", 0.8918, 0.1236, 0.3699], ["Ge", 0.6293, 0.8648, 0.3719], ["Ge", 0.8898, 0.61, 0.3772], ["Ge", 0.0111, 0.2602, 0.3338], ["Ge", 0.2501, 0.9959, 0.3323], ["Ge", 0.9964, 0.7488, 0.3343], ["Ge", 0.2529, 0.4994, 0.3357], ["Ge", 0.5011, 0.2503, 0.3345], ["Ge", 0.7536, 0.9985, 0.333], ["Ge", 0.4957, 0.7478, 0.3336], ["Ge", 0.7552, 0.5025, 0.3336], ["Ge", 0.125, 0.125, 0.2919], ["Ge", 0.375, 0.375, 0.2919], ["Ge", 0.125, 0.625, 0.2919], ["Ge", 0.375, 0.875, 0.2919], ["Ge", 0.625, 0.125, 0.2919], ["Ge", 0.875, 0.375, 0.2919], ["Ge", 0.625, 0.625, 0.2919], ["Ge", 0.875, 0.875, 0.2919], ["Ge", 0.0, 0.0, 0.2502], ["Ge", 0.25, 0.25, 0.2502], ["Ge", 0.0, 0.5, 0.2502], ["Ge", 0.25, 0.75, 0.2502], ["Ge", 0.5, 0.0, 0.2502], ["Ge", 0.75, 0.25, 0.2502], ["Ge", 0.5, 0.5, 0.2502], ["Ge", 0.75, 0.75, 0.2502], ["Ge", 0.125, 0.375, 0.2085], ["Ge", 0.375, 0.125, 0.2085], ["Ge", 0.125, 0.875, 0.2085], ["Ge", 0.375, 0.625, 0.2085], ["Ge", 0.625, 0.375, 0.2085], ["Ge", 0.875, 0.125, 0.2085], ["Ge", 0.625, 0.875, 0.2085], ["Ge", 0.875, 0.625, 0.2085], ["Ge", 0.0, 0.25, 0.1668], ["Ge", 0.25, 0.0, 0.1668], ["Ge", 0.0, 0.75, 0.1668], ["Ge", 0.25, 0.5, 0.1668], ["Ge", 0.5, 0.25, 0.1668], ["Ge", 0.75, 0.0, 0.1668], ["Ge", 0.5, 0.75, 0.1668], ["Ge", 0.75, 0.5, 0.1668], ["Ge", 0.125, 0.125, 0.1251], ["Ge", 0.375, 0.375, 0.1251], ["Ge", 0.125, 0.625, 0.1251], ["Ge", 0.375, 0.875, 0.1251], ["Ge", 0.625, 0.125, 0.1251], ["Ge", 0.875, 0.375, 0.1251], ["Ge", 0.625, 0.625, 0.1251], ["Ge", 0.875, 0.875, 0.1251], ["Ge", 0.9888, 0.0126, 0.0852], ["Ge", 0.2545, 0.2533, 0.0794], ["Ge", 0.0072, 0.4965, 0.0783], ["Ge", 0.2465, 0.7526, 0.0832], ["Ge", 0.5066, 0.9902, 0.0851], ["Ge", 0.7505, 0.2518, 0.081], ["Ge", 0.4924, 0.5047, 0.0831], ["Ge", 0.7559, 0.7434, 0.0828], ["Ge", 0.1401, 0.3816, 0.0318], ["Ge", 0.386, 0.11, 0.043], ["Ge", 0.1076, 0.8819, 0.048], ["Ge", 0.3948, 0.6524, 0.0422], ["Ge", 0.623, 0.3833, 0.0413], ["Ge", 0.8793, 0.1346, 0.0373], ["Ge", 0.6186, 0.8565, 0.0432], ["Ge", 0.8841, 0.6307, 0.0363], ["Ge", 0.0402, 0.2199, 0.9908], ["Ge", 0.2326, 0.9973, 0.006], ["Ge", 0.9651, 0.8057, 0.9986], ["Ge", 0.2756, 0.5381, 0.9967], ["Ge", 0.521, 0.1472, 0.9876], ["Ge", 0.7457, 0.9883, 0.0069], ["Ge", 0.5246, 0.7421, 0.9847], ["Ge", 0.7351, 0.5204, 0.9994], ["O", 0.6665, 0.0936, 0.5514], ["O", 0.5821, 0.2944, 0.9801], ["O", 0.5756, 0.7993, 0.6824], ["Si", 0.5085, 0.7059, 0.776], ["Si", 0.775, 0.5872, 0.7231], ["O", 0.2822, 0.4461, 0.8195], ["O", 0.1248, 0.6392, 0.4333], ["O", 0.0252, 0.3988, 0.7837], ["O", 0.8618, 0.0627, 0.6632], ["O", 0.1782, 0.029, 0.716], ["Si", 0.7851, 0.015, 0.8326], ["O", 0.3384, 0.9555, 0.7685], ["Si", 0.6288, 0.9559, 0.7671], ["O", 0.3854, 0.7385, 0.7981], ["Zr", 0.74, 0.202, 0.5084], ["O", 0.3729, 0.531, 0.8876], ["Si", 0.6514, 0.3538, 0.9409], ["O", 0.5986, 0.2797, 0.7605], ["O", 0.4004, 0.2254, 0.7896], ["O", 0.223, 0.7924, 0.9046], ["O", 0.5576, 0.0626, 0.7884], ["O", 0.4696, 0.033, 0.5634], ["O", 0.4008, 0.1265, 0.9555], ["O", 0.9047, 0.5298, 0.7322], ["O", 0.6375, 0.6278, 0.9813], ["O", 0.4702, 0.8665, 0.6196], ["O", 0.7672, 0.9837, 0.4991], ["O", 0.8235, 0.1351, 0.8112], ["Zr", 0.3624, 0.5496, 0.609], ["O", 0.8141, 0.2383, 0.4562], ["O", 0.472, 0.4763, 0.5684], ["O", 0.2687, 0.8808, 0.9726], ["O", 0.7137, 0.2624, 0.6956], ["O", 0.2146, 0.8391, 0.611], ["O", 0.6653, 0.0055, 0.7242], ["Si", 0.1899, 0.7799, 0.9504], ["O", 0.2172, 0.7038, 0.51], ["Si", 0.3492, 0.242, 0.7458], ["O", 0.2127, 0.8519, 0.8296], ["O", 0.1415, 0.1235, 0.4329], ["O", 0.0113, 0.2568, 0.942], ["O", 0.527, 0.254, 0.5806], ["O", 0.5997, 0.6415, 0.8071], ["O", 0.9929, 0.1808, 0.7289], ["O", 0.2482, 0.1462, 0.8958], ["O", 0.6047, 0.0914, 0.6288], ["Zr", 0.1882, 0.2348, 0.6129], ["O", 0.0426, 0.2287, 0.8432], ["Si", 0.5655, 0.1197, 0.5848], ["O", 0.7809, 0.8579, 0.6518], ["O", 0.3759, 0.92, 0.69], ["O", 0.0136, 0.7642, 0.5798], ["Zr", 0.0538, 0.6896, 0.5309], ["Si", 0.5409, 0.2014, 0.7951], ["O", 0.7359, 0.9308, 0.7973], ["Si", 0.4545, 0.3142, 0.4796], ["O", 0.4858, 0.1107, 0.8864], ["O", 0.8184, 0.5186, 0.8048], ["O", 0.2008, 0.2382, 0.7485], ["Si", 0.3791, 0.1705, 0.9106], ["Si", 0.3202, 0.001, 0.7237], ["O", 0.0702, 0.2694, 0.5725], ["Si", 0.6137, 0.1646, 0.8758], ["O", 0.3843, 0.131, 0.7184], ["Si", 0.1633, 0.7612, 0.863], ["Si", 0.898, 0.4508, 0.7721], ["O", 0.6728, 0.2497, 0.9092], ["O", 0.4116, 0.8557, 0.5201], ["O", 0.0125, 0.9076, 0.6388], ["Zr", 0.0401, 0.8895, 0.7558], ["O", 0.5294, 0.9814, 0.4637], ["Si", 0.1142, 0.5552, 0.6293], ["Si", 0.9169, 0.8016, 0.8388], ["O", 0.3857, 0.3143, 0.521], ["O", 0.0481, 0.7991, 0.9551], ["O", 0.2549, 0.0879, 0.5974], ["O", 0.9957, 0.5237, 0.5287], ["O", 0.1432, 0.103, 0.9814], ["Si", 0.4424, 0.8183, 0.6652], ["O", 0.6172, 0.8213, 0.5558], ["Zr", 0.3645, 0.5483, 0.7003], ["Si", 0.2841, 0.8334, 0.7884], ["O", 0.5579, 0.8351, 0.7631], ["O", 0.3152, 0.344, 0.5953], ["O", 0.1693, 0.4196, 0.8868], ["Zr", 0.701, 0.0998, 0.6775], ["O", 0.1861, 0.5804, 0.588], ["O", 0.6425, 0.058, 0.9736], ["O", 0.2885, 0.8354, 0.4528], ["Si", 0.9005, 0.9257, 0.6667], ["O", 0.7563, 0.6842, 0.7574], ["O", 0.5827, 0.2537, 0.4874], ["Zr", 0.2015, 0.4315, 0.7693], ["O", 0.777, 0.8164, 0.4488], ["Si", 0.2827, 0.8275, 0.5013], ["O", 0.635, 0.126, 0.4076], ["Si", 0.0817, 0.7972, 0.6199], ["O", 0.7983, 0.7201, 0.8391], ["Zr", 0.1122, 0.2574, 0.893], ["O", 0.1904, 0.8001, 0.7545], ["O", 0.6951, 0.0523, 0.8672], ["O", 0.6401, 0.6991, 0.6183], ["O", 0.0012, 0.4713, 0.6184], ["O", 0.9386, 0.7943, 0.5021], ["Zr", 0.3102, 0.9368, 0.5758], ["O", 0.2136, 0.646, 0.9653], ["O", 0.3673, 0.6989, 0.6634], ["Si", 0.1218, 0.1654, 0.7127], ["O", 0.4287, 0.6905, 0.5799], ["Si", 0.4248, 0.4445, 0.9208], ["O", 0.8209, 0.3116, 0.542], ["O", 0.6302, 0.6233, 0.4331], ["O", 0.8494, 0.8983, 0.9806], ["O", 0.6855, 0.4747, 0.7271], ["Si", 0.2548, 0.5056, 0.8617], ["O", 0.8867, 0.9356, 0.852], ["O", 0.3653, 0.2456, 0.4496], ["O", 0.1946, 0.6287, 0.8503], ["O", 0.4771, 0.6259, 0.7386], ["O", 0.7659, 0.4202, 0.9589], ["O", 0.8266, 0.3276, 0.7621], ["O", 0.9333, 0.8863, 0.7104], ["O", 0.0725, 0.6815, 0.648], ["Si", 0.7044, 0.3357, 0.7356], ["O", 0.1491, 0.2167, 0.6701], ["O", 0.2197, 0.4988, 0.6554], ["O", 0.3714, 0.464, 0.9643], ["O", 0.2084, 0.9238, 0.5272], ["O", 0.0217, 0.7631, 0.8679], ["O", 0.0431, 0.033, 0.7871], ["Si", 0.5423, 0.764, 0.591], ["O", 0.449, 0.4845, 0.6555], ["O", 0.4749, 0.4464, 0.4609], ["Si", 0.6906, 0.7499, 0.6592], ["Si", 0.4286, 0.3451, 0.5655], ["O", 0.3984, 0.311, 0.9075], ["Zr", 0.9736, 0.1897, 0.7903], ["O", 0.2143, 0.5606, 0.737], ["O", 0.5926, 0.2437, 0.8366], ["Si", 0.8614, 0.8915, 0.4789], ["O", 0.9565, 0.9738, 0.4551], ["O", 0.5672, 0.4543, 0.9223], ["O", 0.7614, 0.6461, 0.681], ["Zr", 0.5773, 0.9484, 0.5197], ["Si", 0.7428, 0.6434, 0.8037], ["O", 0.3579, 0.3777, 0.7329], ["Zr", 0.961, 0.399, 0.5661], ["O", 0.9631, 0.7891, 0.7943]]}, "structure_after_r2scan": {"lattice_angstrom": [[11.361, 0.0, 0.0], [0.0, 11.361, 0.0], [0.0, 0.0, 34.061]], "sites_fractional": [["Ge", 0.0258, 0.0285, 0.4172], ["Ge", 0.2448, 0.2239, 0.4158], ["Ge", 0.0231, 0.521, 0.4363], ["Ge", 0.2316, 0.7431, 0.4169], ["Ge", 0.5325, 0.0134, 0.4165], ["Ge", 0.7495, 0.2316, 0.4123], ["Ge", 0.5245, 0.5194, 0.4178], ["Ge", 0.7341, 0.7221, 0.4131], ["Ge", 0.1228, 0.3851, 0.3809], ["Ge", 0.38, 0.1132, 0.3737], ["Ge", 0.1216, 0.8769, 0.3751], ["Ge", 0.3764, 0.6268, 0.3778], ["Ge", 0.6309, 0.3775, 0.3757], ["Ge", 0.8892, 0.1272, 0.3718], ["Ge", 0.6286, 0.8689, 0.3726], ["Ge", 0.8898, 0.608, 0.3776], ["Ge", 0.0101, 0.2597, 0.334], ["Ge", 0.2491, 0.9965, 0.3333], ["Ge", 0.9954, 0.7486, 0.335], ["Ge", 0.2509, 0.4988, 0.3361], ["Ge", 0.5009, 0.2505, 0.3351], ["Ge", 0.7544, 0.0002, 0.3339], ["Ge", 0.4969, 0.7493, 0.3336], ["Ge", 0.7539, 0.5023, 0.3341], ["Ge", 0.125, 0.125, 0.2919], ["Ge", 0.375, 0.375, 0.2919], ["Ge", 0.125, 0.625, 0.2919], ["Ge", 0.375, 0.875, 0.2919], ["Ge", 0.625, 0.125, 0.2919], ["Ge", 0.875, 0.375, 0.2919], ["Ge", 0.625, 0.625, 0.2919], ["Ge", 0.875, 0.875, 0.2919], ["Ge", 0.0, 0.0, 0.2502], ["Ge", 0.25, 0.25, 0.2502], ["Ge", 0.0, 0.5, 0.2502], ["Ge", 0.25, 0.75, 0.2502], ["Ge", 0.5, 0.0, 0.2502], ["Ge", 0.75, 0.25, 0.2502], ["Ge", 0.5, 0.5, 0.2502], ["Ge", 0.75, 0.75, 0.2502], ["Ge", 0.125, 0.375, 0.2085], ["Ge", 0.375, 0.125, 0.2085], ["Ge", 0.125, 0.875, 0.2085], ["Ge", 0.375, 0.625, 0.2085], ["Ge", 0.625, 0.375, 0.2085], ["Ge", 0.875, 0.125, 0.2085], ["Ge", 0.625, 0.875, 0.2085], ["Ge", 0.875, 0.625, 0.2085], ["Ge", 0.0, 0.25, 0.1668], ["Ge", 0.25, 0.0, 0.1668], ["Ge", 0.0, 0.75, 0.1668], ["Ge", 0.25, 0.5, 0.1668], ["Ge", 0.5, 0.25, 0.1668], ["Ge", 0.75, 0.0, 0.1668], ["Ge", 0.5, 0.75, 0.1668], ["Ge", 0.75, 0.5, 0.1668], ["Ge", 0.125, 0.125, 0.1251], ["Ge", 0.375, 0.375, 0.1251], ["Ge", 0.125, 0.625, 0.1251], ["Ge", 0.375, 0.875, 0.1251], ["Ge", 0.625, 0.125, 0.1251], ["Ge", 0.875, 0.375, 0.1251], ["Ge", 0.625, 0.625, 0.1251], ["Ge", 0.875, 0.875, 0.1251], ["Ge", 0.989, 0.0124, 0.0862], ["Ge", 0.2513, 0.2556, 0.0805], ["Ge", 0.006, 0.4969, 0.0801], ["Ge", 0.2494, 0.749, 0.0833], ["Ge", 0.5051, 0.9908, 0.0863], ["Ge", 0.7507, 0.2508, 0.0816], ["Ge", 0.4908, 0.5037, 0.0824], ["Ge", 0.7533, 0.745, 0.0832], ["Ge", 0.1344, 0.3838, 0.0333], ["Ge", 0.3792, 0.1092, 0.0457], ["Ge", 0.1081, 0.8792, 0.0499], ["Ge", 0.3965, 0.6518, 0.04], ["Ge", 0.6321, 0.3893, 0.0416], ["Ge", 0.8786, 0.1339, 0.0383], ["Ge", 0.6102, 0.8537, 0.0444], ["Ge", 0.8868, 0.6326, 0.0382], ["Ge", 0.0369, 0.222, 0.9935], ["Ge", 0.2279, 0.9974, 0.0083], ["Ge", 0.9637, 0.8067, 0.0015], ["Ge", 0.2657, 0.5363, 0.9982], ["Ge", 0.5161, 0.1535, 0.9928], ["Ge", 0.7421, 0.988, 0.0117], ["Ge", 0.527, 0.7448, 0.984], ["Ge", 0.7393, 0.5288, 0.0002], ["O", 0.659, 0.109, 0.552], ["O", 0.5835, 0.3045, 0.9896], ["O", 0.568, 0.8137, 0.6836], ["Si", 0.4969, 0.7177, 0.7773], ["Si", 0.7634, 0.5977, 0.7243], ["O", 0.2706, 0.4518, 0.8215], ["O", 0.1266, 0.6402, 0.4335], ["O", 0.014, 0.4094, 0.7853], ["O", 0.8389, 0.0753, 0.6656], ["O", 0.1707, 0.04, 0.7176], ["Si", 0.7752, 0.0259, 0.8344], ["O", 0.327, 0.9662, 0.7707], ["Si", 0.6146, 0.9691, 0.7698], ["O", 0.3741, 0.7489, 0.7999], ["Zr", 0.7276, 0.2279, 0.511], ["O", 0.359, 0.5372, 0.8906], ["Si", 0.6377, 0.3607, 0.9462], ["O", 0.5888, 0.2935, 0.7648], ["O", 0.3885, 0.2388, 0.7922], ["O", 0.2137, 0.7966, 0.9058], ["O", 0.5441, 0.0746, 0.792], ["O", 0.4631, 0.0392, 0.5634], ["O", 0.4009, 0.1546, 0.9585], ["O", 0.8931, 0.5395, 0.7331], ["O", 0.6473, 0.6406, 0.9829], ["O", 0.4614, 0.879, 0.6209], ["O", 0.7586, 0.9725, 0.5031], ["O", 0.8141, 0.1455, 0.8128], ["Zr", 0.3475, 0.5619, 0.6106], ["O", 0.8073, 0.2526, 0.4595], ["O", 0.461, 0.4886, 0.5714], ["O", 0.2659, 0.8858, 0.9734], ["O", 0.695, 0.2752, 0.6976], ["O", 0.2083, 0.8658, 0.6163], ["O", 0.6506, 0.0213, 0.7272], ["Si", 0.1855, 0.7842, 0.9519], ["O", 0.2263, 0.6886, 0.5102], ["Si", 0.3412, 0.2551, 0.7478], ["O", 0.2005, 0.8599, 0.8312], ["O", 0.1372, 0.1256, 0.4356], ["O", 0.0078, 0.2596, 0.9446], ["O", 0.5052, 0.2626, 0.5805], ["O", 0.5891, 0.6531, 0.8082], ["O", 0.9864, 0.1928, 0.7293], ["O", 0.2372, 0.1501, 0.9014], ["O", 0.5884, 0.1057, 0.6291], ["Zr", 0.1756, 0.2429, 0.6119], ["O", 0.0345, 0.2338, 0.8441], ["Si", 0.5534, 0.1312, 0.5845], ["O", 0.7728, 0.864, 0.6511], ["O", 0.3702, 0.9336, 0.6921], ["O", 0.0101, 0.7896, 0.5823], ["Zr", 0.0647, 0.7059, 0.5358], ["Si", 0.5286, 0.2137, 0.7985], ["O", 0.7213, 0.9425, 0.8], ["Si", 0.4412, 0.3278, 0.4802], ["O", 0.474, 0.1075, 0.8888], ["O", 0.807, 0.5287, 0.8056], ["O", 0.1929, 0.2489, 0.7494], ["Si", 0.3711, 0.1766, 0.9122], ["Si", 0.3123, 0.0126, 0.7259], ["O", 0.0473, 0.2906, 0.5775], ["Si", 0.5994, 0.1698, 0.8792], ["O", 0.378, 0.1425, 0.7213], ["Si", 0.152, 0.768, 0.8643], ["Si", 0.8871, 0.4607, 0.7729], ["O", 0.6465, 0.252, 0.9159], ["O", 0.4045, 0.8638, 0.5221], ["O", 0.0012, 0.933, 0.6416], ["Zr", 0.0285, 0.8996, 0.7558], ["O", 0.5202, 0.9786, 0.4654], ["Si", 0.0998, 0.5817, 0.6318], ["Si", 0.907, 0.8113, 0.8395], ["O", 0.3699, 0.3342, 0.5212], ["O", 0.0446, 0.8044, 0.9577], ["O", 0.2422, 0.1015, 0.5907], ["O", 0.9899, 0.5448, 0.5335], ["O", 0.1385, 0.1046, 0.9853], ["Si", 0.4343, 0.8317, 0.6667], ["O", 0.6091, 0.8287, 0.5581], ["Zr", 0.3514, 0.5624, 0.7018], ["Si", 0.2724, 0.8432, 0.7899], ["O", 0.5454, 0.8476, 0.765], ["O", 0.2966, 0.361, 0.595], ["O", 0.1582, 0.4259, 0.889], ["Zr", 0.679, 0.1133, 0.6793], ["O", 0.1711, 0.6075, 0.59], ["O", 0.6376, 0.0663, 0.9791], ["O", 0.2852, 0.8352, 0.4548], ["Si", 0.8844, 0.9401, 0.668], ["O", 0.7466, 0.6958, 0.7584], ["O", 0.57, 0.2707, 0.4897], ["Zr", 0.1902, 0.4413, 0.7708], ["O", 0.7807, 0.8112, 0.4512], ["Si", 0.2826, 0.8172, 0.5029], ["O", 0.6354, 0.128, 0.4166], ["Si", 0.0738, 0.824, 0.6228], ["O", 0.7885, 0.7298, 0.8401], ["Zr", 0.103, 0.2625, 0.8944], ["O", 0.1797, 0.8105, 0.7557], ["O", 0.6902, 0.065, 0.8705], ["O", 0.6236, 0.7055, 0.6202], ["O", 0.9848, 0.5006, 0.6218], ["O", 0.9464, 0.8005, 0.5035], ["Zr", 0.3029, 0.9436, 0.5755], ["O", 0.211, 0.6513, 0.9676], ["O", 0.359, 0.7127, 0.6654], ["Si", 0.1154, 0.1762, 0.7132], ["O", 0.4125, 0.7048, 0.5818], ["Si", 0.4058, 0.443, 0.9222], ["O", 0.8004, 0.3395, 0.5454], ["O", 0.629, 0.6246, 0.4347], ["O", 0.844, 0.8957, 0.9853], ["O", 0.6733, 0.4864, 0.7297], ["Si", 0.2427, 0.5121, 0.8633], ["O", 0.876, 0.9444, 0.8536], ["O", 0.3555, 0.2508, 0.4516], ["O", 0.1829, 0.6353, 0.8515], ["O", 0.4661, 0.6384, 0.7398], ["O", 0.7576, 0.4266, 0.9595], ["O", 0.8162, 0.3371, 0.763], ["O", 0.9148, 0.9003, 0.712], ["O", 0.0635, 0.7085, 0.6513], ["Si", 0.6915, 0.3472, 0.7379], ["O", 0.1471, 0.2246, 0.6703], ["O", 0.2055, 0.5215, 0.6569], ["O", 0.3367, 0.4425, 0.9639], ["O", 0.1928, 0.8969, 0.5307], ["O", 0.0104, 0.7708, 0.8691], ["O", 0.031, 0.0415, 0.7878], ["Si", 0.5295, 0.7739, 0.5924], ["O", 0.4317, 0.4935, 0.6569], ["O", 0.4615, 0.4574, 0.4603], ["Si", 0.68, 0.7596, 0.6599], ["Si", 0.4124, 0.3597, 0.5658], ["O", 0.3922, 0.3148, 0.9026], ["Zr", 0.9638, 0.1987, 0.7909], ["O", 0.2037, 0.5719, 0.7394], ["O", 0.5788, 0.2527, 0.8409], ["Si", 0.8593, 0.8915, 0.4816], ["O", 0.9422, 0.9871, 0.4576], ["O", 0.5455, 0.4586, 0.9311], ["O", 0.7483, 0.6552, 0.6821], ["Zr", 0.5783, 0.9549, 0.5206], ["Si", 0.7322, 0.654, 0.8044], ["O", 0.3494, 0.3905, 0.7347], ["Zr", 0.9422, 0.4253, 0.5702], ["O", 0.9541, 0.8002, 0.7952]]}, "definitions": "The barrier for holes is the channel's valence edge less the insulator's, and that for electrons is the insulator's conduction edge less the channel's. By our own rule, the glass's valence edge passes over one filled level for every 20 anions, which in oxides usually puts it 0.2 to 0.7 eV under the highest, and with nitrogen can put it further. Its conduction edge passes over up to as many empty levels that are spread over fewer than ten atoms.", "run_times": ["r²SCAN and HSE06 on the channel's crystal in our DFT code (8 atoms): 44 s on 16 vCPUs (Intel Xeon).", "melt, quench and vibrations of the glass with PET-MAD, 6 runs (111 atoms): 1,100 to 2,789 s each on 4 vCPUs (AMD EPYC, Intel Xeon).", "r²SCAN relaxation of the glass in our DFT code, 6 runs (111 atoms): 137 to 367 s each on 16 vCPUs (AMD EPYC, Intel Xeon).", "levels of the glass in our DFT code, once with HSE06 and twice with dielectric-dependent PBE0, 6 runs (111 atoms): 236 to 490 s each on 16 vCPUs (AMD EPYC, Intel Xeon).", "melt and quench of the insulator on the channel with PET-MAD, 10 runs (236 atoms): 626 to 1,889 s each on 16 vCPUs (AMD EPYC, Intel Xeon).", "r²SCAN relaxation of the stack in our DFT code, 10 runs (236 atoms): 250 to 776 s each on 16 vCPUs (AMD EPYC, Intel Xeon)."]}